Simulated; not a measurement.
{"formula": "AlC3NS2Cl5", "space_group": "P-1", "property": "effective masses", "method": {"name": "r²SCAN+rVV10 without spin–orbit coupling or phonons, as the bare bands' conductivity masses, averaged over each edge's carriers at 300 K", "program": "The DFT code and BoltzTraP2 26.3.1"}, "notes": ["A carrier's mass is the harmonic mean over directions.", "The distance to the next band is the least at one k-point, among the states within 0.1 eV of the edge.", "Coordinates of k are in the reciprocal axes of the conventional cell."], "caution": "The crystal's structure or ground state is in some doubt; see the notes after the results.", "structure": {"cell": {"a": 6.973, "b": 7.133, "c": 11.359, "alpha": 105.89, "beta": 101.88, "gamma": 98.92}, "sites": [["Al", "2i", 0.2002, 0.2049, 0.3096], ["C", "2i", 0.3285, 0.4844, 0.9056], ["C", "2i", 0.3445, 0.6026, 0.0307], ["C", "2i", 0.4845, 0.3828, 0.8768], ["N", "2i", 0.1719, 0.4638, 0.8086], ["S", "2i", 0.1781, 0.3329, 0.6747], ["S", "2i", 0.4435, 0.2482, 0.7203], ["Cl", "2i", 0.0863, 0.9381, 0.8226], ["Cl", "2i", 0.1641, 0.7244, 0.0667], ["Cl", "2i", 0.2143, 0.5046, 0.4224], ["Cl", "2i", 0.2424, 0.0258, 0.4356], ["Cl", "2i", 0.4384, 0.2074, 0.2172]], "relaxed_in": "r²SCAN+rVV10", "starting_structure": "a measured one from the Crystallography Open Database"}, "values": {"electron_mass_mₑ": 3.5, "electron_masses_by_direction_mₑ": {"at 11° from [10−1]": 1.8, "at 17° from [101]": 3.6, "at 3° from the normal to the ac plane": 45}, "electron_density_of_states_mass_mₑ": 3.9, "effective_density_of_conduction_states_at_300_K_per_cm3": 1.9e+20, "conduction_bottom_at": "zone-boundary point k = (0.5, −0.5, 0)", "distance_to_the_next_conduction_band_eV": 1.2, "hole_mass_mₑ": 5.8, "hole_masses_by_direction_mₑ": {"at 7° from a": 2.4, "at 22° from b": 16, "at 19° from the normal to the ab plane": 31}, "hole_density_of_states_mass_mₑ": 5.8, "effective_density_of_valence_states_at_300_K_per_cm3": 3.5e+20, "valence_top_at": "zone-boundary point k = (0.5, −0.5, 0)", "distance_to_the_next_valence_band_eV": 0.6}, "ground_state": {"method": "r²SCAN+rVV10", "program": "dft", "energy_above_hull_meV_per_atom": 92, "magnetic_order": "none"}, "notes_on_the_results": {"notes": ["The remaining notes are on the crystal's structure and ground state.", "In our tests on crystals of molecules, so narrow a gap in r²SCAN+rVV10 was typically 25 to 40% narrower than HSE06's, which may itself be too narrow."], "on_the_method": {"known_error": "We have no test on crystals of molecules or on bands as narrow as its electrons' and holes', whose masses depend strongly on the functional, and whose real carriers often hop as small polarons."}}, "run_times": {"this_property": ["r²SCAN+rVV10 single point with band energies, 4 runs (24 atoms, 60 k-points): from 20 s (bands at 275 k-points) to 24 s (bands at 61 k-points) on 16 vCPUs, summing to 86 s.", "BoltzTraP2, band interpolation and Boltzmann transport (24 atoms, 2 bands, 308 irreducible k-points): 4 s on 4 vCPUs (AMD EPYC).", "Together these used 23 vCPU-minutes."]}}